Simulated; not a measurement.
{"formula": "Y4TeSeS2", "space_group": "P2/m", "property": "optical response and colour of a metal", "method": {"name": "r²SCAN", "program": "dft", "known_error": "In our tests on 21 metals, its reflectance near 633 nm missed the measured one by 4 percentage points in the median, but by 19 to 28 in copper, TiN and AuAl₂, and in an earlier test by 38 in VN."}, "notes": ["The spectrum is that of independent particles, without local fields or spin–orbit coupling. The free electrons' damping isn't calculated, but taken as 0.1 eV. The transitions between bands are smeared by 0.1 eV, and their lifetimes, which would smooth peaks and dips, are left out.", "A reflectance is a flat surface's at normal incidence, and the colour is that of its mirror reflection in daylight. They and ε are means over polarisations. The film is free-standing and has that mean ε, and the sunlight is AM1.5G. The sphere is far smaller than the wavelength, and a value for a range is a mean over photon energy.", "The lowest plasmon is taken as the first energy at which ε₁ rises through zero with an ε₂ under 2, or under 5 if that zero is sharp. The strongest peak of energy loss can lie far higher. Over 8 eV ε₁ often grazes zero, so the plasmon can be many eV wide, and another zero could have counted. Its energy hasn't been tested against measurement."], "structure": {"cell": {"a": 7.018, "b": 4.032, "c": 7.137, "beta": 108.97}, "sites": [["Y", "2m", 0.2506, 0, 0.7163], ["Y", "2n", 0.2747, 0.5, 0.2916], ["Te", "1a", 0, 0, 0], ["Se", "1e", 0.5, 0.5, 0], ["S", "1f", 0, 0.5, 0.5], ["S", "1g", 0.5, 0, 0.5]], "relaxed_in": "r²SCAN", "starting_structure": "a calculated one from the Alexandria database"}, "values": {"unscreened_plasma_energy_of_free_electrons_eV": 2.75, "least_unscreened_plasma_energy_over_polarisations_eV": 1.58, "polarisation_of_plasmon_and_onset": "in the direction in which the crystal conducts best", "lowest_plasmon_eV": 16.96, "interband_onset_eV": null, "reflectance_percent": {"450 nm": 28, "550 nm": 50, "633 nm": 56, "650 nm": 57}, "permittivity_at_633_nm": {"ε1": -4.1, "ε2": 11}, "interband_ε2": {"0.5 eV": 75, "0.75 eV": 31, "1 eV": 15, "1.25 eV": 12, "1.5 eV": 13, "2 eV": 10, "3 eV": 3.2, "5 eV": 7.0}, "plasmonic_quality_−ε1/ε2_at_633_nm": 0.36, "colour_CIELAB": {"L*": 75, "a*": -2, "b*": 25, "C*": 25}, "sunlight_absorbed_by_an_opaque_piece_percent": 46, "daylight_through_a_10_nm_film_percent": 48, "width_of_hyperbolic_range_eV": 0.75, "absorption_of_a_small_sphere_in_water_um2_per_um3": {"400 to 700 nm": 36, "700 to 1350 nm": 7.1}, "mean_interband_ε2_from_800_to_2500_nm": 24}, "ground_state": {"method": "r²SCAN", "program": "dft", "energy_above_hull_meV_per_atom": 33, "magnetic_order": "none"}, "notes_on_the_results": {"notes": ["The free electrons' plasma energy is 2.75 eV (3.2 along b, 3.1 along a and 1.6 perpendicular to the ab plane). The plasmon is given for light polarised in the direction in which the crystal conducts best. That polarisation's ε₁ first rises through zero at 2.67 eV, but with an ε₂ of 2.6 that is too damped to count as a plasmon. With such a loss a zero counts only if its width is under a fifth of its energy, and this one's width is 0.95 eV. The lowest zero that is sharp, or has little loss, is the plasmon at 16.96 eV.", "Up to 8 eV, the mean ε₂ of the transitions between bands has a local peak of 15 at 1.7 eV. For light polarised in the direction in which the crystal conducts best, the ε₂ of the transitions between bands is already over 1 at 0.3 eV, the lowest energy that is looked at, so no onset is given. A clear window, in which it stays under 1 just above the plasmon, is looked for only where the plasmon lies under 5 eV.", "At 633 nm, depending on the polarisation, the reflectance runs from 54 to 58%, a contrast of 4 points.", "Between 0.5 and 5 eV, a small sphere of it in water absorbs with its most prominent peak at 2.40 eV, where its cross-section for each volume is 48 μm² per μm³ and ε is −1.9 + 3.3i for the polarisation that absorbs most. The sphere's plasmon needs ε₁ near −3.5 and a small ε₂.", "From 0.74 eV to 1.49 eV the crystal is hyperbolic: ε₁ is negative for one polarisation and positive for another, and in both larger in size than ε₂. The loss matters least at 1.32 eV, where ε is −16 + 9.5i along b and 25 + 13i perpendicular to the ab plane. Its lower end is set by the negative ε₁, and just beyond it ε is −51 + 51i along b. Its upper end is set by the positive ε₁, and just beyond it ε is 23 + 24i perpendicular to the ab plane."]}, "run_times": {"this_property": ["r²SCAN single point with independent-particle optics (8 atoms, 324 k-points, 119 bands, k·p interpolation between the k-points): 3.8 min on 4 vCPUs (Intel Xeon)."]}}